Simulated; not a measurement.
{"what": "The least recoil energy that knocks S off a surface, as in sputtering and in the ion step of plasma atomic layer etching", "surface": "bare Mo(110), then modified (added S: 6 in the cell, or 7.2 per nm²)", "kick": "It's given to the S atom, along the outward normal.", "series": "Other records change the material, its ending, the modifier, its coverage, the kicked atoms or the angle.", "method": "Born–Oppenheimer molecular dynamics in plane-wave PAW DFT, with r²SCAN in VASP, a cutoff of 400 eV and no dipole correction. It has a shifted 2×2 mesh, Gaussian smearing of 0.2 eV, whose free energy it follows, and the PAW files Mo and S.", "search": "The kicked atoms are given one common velocity, and the rest start still, at 0 K. Velocity Verlet moves them on VASP's forces, with no thermostat and a time step that keeps each move under about 0.1 Å. As bonds stretch, the electrons are solved again from spin-polarised starts, and a lower state is taken. A trial near the threshold then goes back to about where that state became the lower. The energy that it still gains is added to the outward motion of the kicked atoms and their ligands. A trial ends once the leading atom has turned back, or has come clear, with whatever it carries, by 2.5 Å more than the covalent radii's sum and at least 4 Å, or by 0.8 Å less once it's over the whole slab and pulled by under 0.2 eV/Å. One that does neither in 1.6 ps or 700 steps, or that nears the slab's next image, counts as not leaving. One that is clear counts as leaving if it has energy to spare. That is its kinetic energy along the normal, less the binding that remains and the numerical drift of the total energy, of which a hot molecule, or one with atoms that weren't kicked, is charged only its rise's share. The binding comes from the slab and the fragment calculated apart, each neutral and as it stands. Kicks are tried until one that takes it off and one that doesn't lie within 6%. That assumes that a stronger kick never does less, which can fail where the atom runs into others or can take them with it. Where that seemed likely, a weaker kick was tried too.", "limits": "This is one site and one direction, and counts only the first flight. What leaves is taken to be neutral, and the electrons stay in their lowest state that was found. Their total spin is free to change, which a real flight may be too quick for, and would then cost more. There are no vibrations, which would spread the threshold, and no spin–orbit coupling, which would lower it for a heavy open-shell atom. It isn't the ion energy at which sputtering begins, since an ion passes on only part of its energy, and that has to be turned outwards.", "check_against_measurements": "Three thresholds in r²SCAN were checked against electron-beam damage. A threshold's largest part is the energy to free an atom, which was checked by 24 elements' cohesive energies, without zero-point or spin–orbit terms. In r²SCAN those are a mean of 0.36 eV (6%) off, and the differences between elements 0.51 eV (25%), of which 94% have the right sign. The three thresholds meet the marks that were set beforehand, but those differences miss theirs, of 20%, so a comparison between elemental solids is rough. Its bonds to other elements weren't checked.", "slab": "Mo₆₀S₆, over 84 Å². The slab was cut from the bulk crystal, with 5 atomic layers. The lowest 2 are held at the bulk's places. The modified layer is the lowest, in r²SCAN+rVV10 in our DFT code, of those that learned potentials proposed after 11,731 trial structures. A plasma leaves a layer that is less ordered, and often thicker. Its lattice is r²SCAN+rVV10's, from our DFT code. Its free atoms were relaxed in r²SCAN in VASP, to a largest force of 0.03 eV/Å.", "threshold_in_r²SCAN": {"eV": 6.18, "between_eV": [6.014, 6.345], "found": "as the middle of those two kicks, to within 2.7%", "the_S_leaves_just_above_it_as": "S", "ratio_to_the_frozen_removal_energy": 1.04}, "the_kicked_atoms": {"about": "In r²SCAN, before the kick. Bonds are judged by distance, up to 1.25 times the covalent radii's sum, but none is counted between a compound's cations, and only one for an H on a non-metal. Bader's charges scatter by about 0.1 e between like atoms.", "kicked_mass_Da": 32.1, "depth_of_the_S_under_the_highest_atom_Å": 0.01, "bonds_to_the_rest_Å": {"S–Mo": [2.38, 2.4, 2.5, 3.14]}, "Bader_charges_e": {"the_kicked_S": -0.69, "mean_of_the_atoms_that_hold_it": {"Mo": 0.3}}}, "frozen_removal_energy": {"about": "The energy to take the kicked atoms far away with every atom frozen, theirs and the slab's, as single points on the r²SCAN structure. The slab and the free atoms are each neutral, and each the lowest that a few starting spins led to. The other methods start from r²SCAN's electronic states, and only rVV10 has long-range dispersion. Nothing relaxes, so it's more than a desorption energy.", "eV": {"r²SCAN": 5.92, "r²SCAN+rVV10": 6.14, "PBEsol": 6.44, "RPBE": 5.33}, "the_methods": "agree that it costs energy", "spread_eV": 1.11, "spread_%_of_r²SCAN's": 18.7, "moments_in_r²SCAN_μB": {"free S": 2, "the slab that is left": 0.0}}, "trials_in_r²SCAN": [{"kick_eV": 6.014, "outcome": "the S turned back", "after_fs": 223, "steps_calculated": 69, "highest_rise_Å": 2.63, "gained_by_changes_of_spin_state_eV": 0.01, "drift_of_the_total_energy_%_of_the_kick": -0.1}, {"kick_eV": 6.345, "outcome": "S leaves", "after_fs": 109, "steps_calculated": 42, "highest_rise_Å": 2.9, "kinetic_energy_along_the_normal_eV": 0.3, "binding_that_remains_eV": 0.13, "spare_eV": 0.16, "gained_by_changes_of_spin_state_eV": 0.01, "drift_of_the_total_energy_%_of_the_kick": 0.0}, {"kick_eV": 8.582, "outcome": "S leaves", "after_fs": 59, "steps_calculated": 37, "highest_rise_Å": 2.94, "kinetic_energy_along_the_normal_eV": 2.64, "binding_that_remains_eV": 0.12, "spare_eV": 2.51, "gained_by_changes_of_spin_state_eV": 0.03, "drift_of_the_total_energy_%_of_the_kick": 0.1}], "the_slowest_flight_that_left": {"about": "In r²SCAN, after the kick of 6.345 eV. The rise, the kinetic energy and the pull are along the normal, for the centre of mass of the kicked atoms with any ligands that hung on them, less any that have broken away. Their moment is that within the PAW spheres, which hold only part of it.", "columns": ["fs", "rise_Å", "kinetic_energy_eV", "the_cell's_potential_energy_eV", "pull_back_eV_per_Å", "moment_μB"], "rows": [[8.87, 0.53, 5.01, 1.33, 3.98, 0.0], [19.83, 1.05, 2.88, 3.38, 3.77, 0.0], [35.2, 1.58, 1.3, 4.84, 1.79, 0.7], [53.36, 2.01, 0.72, 5.39, 0.95, 0.91], [83.08, 2.54, 0.4, 5.84, 0.38, 1.03]], "hardest_pull_eV_per_Å": 4.14, "at_a_rise_of_Å": 0.7, "as_S_comes_clear": {"angle_from_the_normal_deg": 5, "kinetic_energy_of_its_sideways_motion_eV": 0.0, "kinetic_energy_of_the_slab_eV": 0.18, "largest_move_of_an_atom_of_the_slab_Å": 0.18}}, "least_energy_of_a_particle_that_could_give_the_kick": {"about": "By the kinematics of one elastic head-on collision, from the r²SCAN threshold. They hold only for one direct hit from behind the atom, as by an electron that has crossed a thin foil, and aren't thresholds for a plasma's ions.", "an_ion_eV": {"He": 15.7, "Ne": 6.52, "Ar": 6.25, "Kr": 7.72, "Xe": 9.79}, "an_electron_keV": 83.5}, "tests_of_the_method": {"The frozen removal energy in r²SCAN on a shifted 4×4 mesh": {"eV": 5.89, "difference_eV": -0.03, "difference_%": -0.4}}, "structure": {"about": "In Å, with atoms counted from 0.", "cell": [[10.428, 0.0, 0.0], [-3.792, 8.044, 0.0], [0.0, 0.0, 24.6]], "symbols": ["Mo", "Mo", "Mo", "Mo", "Mo", "Mo", "Mo", "Mo", "Mo", "Mo", "Mo", "Mo", "Mo", "Mo", "Mo", "Mo", "Mo", "Mo", "Mo", "Mo", "Mo", "Mo", "Mo", "Mo", "Mo", "Mo", "Mo", "Mo", "Mo", "Mo", "Mo", "Mo", "Mo", "Mo", "Mo", "Mo", "Mo", "Mo", "Mo", "Mo", "Mo", "Mo", "S", "S", "Mo", "Mo", "Mo", "Mo", "Mo", "Mo", "Mo", "Mo", "Mo", "Mo", "Mo", "Mo", "Mo", "Mo", "Mo", "Mo", "Mo", "Mo", "S", "S", "S", "S"], "positions": [[-0.474, 4.692, 2.0], [0.0, 7.373, 2.0], [1.422, 0.67, 2.0], [1.896, 3.352, 2.0], [2.37, 6.033, 2.0], [4.266, 2.011, 2.0], [4.74, 4.692, 2.0], [5.214, 7.373, 2.0], [6.636, 0.67, 2.0], [7.11, 3.352, 2.0], [-2.844, 6.033, 2.0], [-0.948, 2.011, 2.0], [0.948, 5.362, 4.223], [5.214, 0.0, 4.223], [2.844, 1.341, 4.223], [3.318, 4.022, 4.223], [3.792, 6.703, 4.223], [5.688, 2.681, 4.223], [6.162, 5.362, 4.223], [0.0, 0.0, 4.223], [8.058, 1.341, 4.223], [-1.896, 4.022, 4.223], [-1.422, 6.703, 4.223], [0.474, 2.681, 4.223], [2.37, 6.038, 6.424], [6.635, 0.667, 6.485], [5.211, 7.378, 6.43], [-2.845, 6.034, 6.478], [1.427, 0.661, 6.422], [0.001, 7.376, 6.48], [3.798, 6.702, 8.739], [8.055, 1.352, 8.625], [-0.001, -0.003, 8.724], [-1.412, 6.675, 8.61], [2.848, 1.341, 8.727], [5.207, 0.008, 8.621], [5.213, 7.375, 10.895], [-0.938, 2.004, 10.86], [1.427, 0.654, 10.873], [0.004, 7.362, 10.864], [4.268, 2.009, 10.9], [6.634, 0.663, 10.874], [0.694, 2.211, 12.608], [7.902, 1.721, 12.611], [4.266, 2.016, 6.424], [8.531, -3.355, 6.485], [7.107, 3.356, 6.43], [-0.949, 2.012, 6.478], [3.323, -3.361, 6.422], [1.897, 3.354, 6.48], [5.694, 2.68, 8.739], [9.95, -2.67, 8.625], [1.895, -4.025, 8.724], [0.485, 2.653, 8.61], [4.744, -2.681, 8.727], [7.103, -4.014, 8.623], [7.109, 3.353, 10.896], [0.958, -2.018, 10.86], [3.323, -3.369, 10.873], [1.902, 3.341, 10.866], [6.163, -2.009, 10.9], [8.529, -3.36, 10.876], [3.121, 4.389, 12.62], [5.023, 0.355, 12.618], [2.589, -1.812, 12.608], [6.005, 5.744, 12.611]], "held_atoms": [0, 1, 2, 3, 4, 5, 6, 7, 8, 9, 10, 11, 12, 13, 14, 15, 16, 17, 18, 19, 20, 21, 22, 23], "kicked_atoms": [43], "direction_of_the_kick": [0, 0, 1], "moves_of_over_0.2_Å_by_the_end_of_the_trial_at_6.345_eV": {"S 43": [0.02, 0.06, 2.9]}}, "run_times": ["r²SCAN relaxation in VASP (66 atoms): 1,075 s on 32 vCPUs (AMD EPYC).", "single point in VASP (r²SCAN), 6 runs (65 to 66 atoms): 381 to 1,220 s each on 32 vCPUs (AMD EPYC, Intel Xeon).", "single points of a free atom or molecule in VASP, in several spin states (r²SCAN) (1 atoms): 117 s on 16 vCPUs (AMD EPYC).", "a leg of a r²SCAN trajectory in VASP, 8 runs (66 atoms): 1,722 to 6,048 s each on 32 vCPUs (AMD EPYC, Intel Xeon).", "single points in VASP (r²SCAN, r²SCAN+rVV10, PBEsol, RPBE), 2 runs (65 to 66 atoms): 349 to 380 s each on 32 vCPUs (AMD EPYC).", "single points of a free atom or molecule in VASP, in several spin states (r²SCAN, r²SCAN+rVV10, PBEsol, RPBE) (1 atoms): 101 s on 16 vCPUs (AMD EPYC).", "r²SCAN single point in VASP, with Bader's charges by critic2 (66 atoms): 489 s on 32 vCPUs (AMD EPYC)."]}